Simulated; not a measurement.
{"formula": "ScMn2Ni9", "space_group": "P4/mmm", "property": "relaxed structure and formation energy", "method": {"name": "r²SCAN", "program": "dft", "known_error": "On magnetic metals in our tests, it missed measured formation enthalpies by 0.08 eV per atom and volumes by 2% on average. Its competing phases and elements may have used any of our builds. Put on one zero, their energies agreed within 0.13 meV per atom in nine of ten, but about one magnetic run in fifty ended in another state."}, "notes": ["A learned potential took the relaxation's first steps, and DFT finished it. No distortion of lower symmetry was looked for, except any that an order of spins or orbitals brings, so the crystal may be unstable against one.", "The hull is built from a list of measured and predicted phases of these elements, in the same method. Most of those were relaxed by a learned potential and then loosely by DFT, which in a few left the potential's cell as it was.", "In our tests the cohesive energies of 22 transition metals missed by 0.4 eV per atom on average, and a compound carries its elements' errors in proportion.", "The states at the Fermi level are averaged over about 0.1 eV.", "A label such as Ni1 counts that element's sites, in the structure's order.", "The formation energy is relative to hcp Sc (ferromagnetic in r²SCAN, unlike the real metal; the moments lower that metal by about 40 meV per Sc atom), antiferromagnetic δ-Mn (lower in r²SCAN than its usual form) and ferromagnetic fcc Ni.", "Our list of phases has no other structure of this formula, so none was compared.", "r²SCAN can give a metal moments that are too large, or that the real one lacks, and can choose the wrong order."], "structure": {"cell": {"a": 3.595, "c": 10.758}, "sites": [["Sc", "1a", 0, 0, 0], ["Mn", "2g", 0, 0, 0.3386], ["Ni", "1c", 0.5, 0.5, 0], ["Ni", "2e", 0, 0.5, 0.5], ["Ni", "2h", 0.5, 0.5, 0.3367], ["Ni", "4i", 0, 0.5, 0.1763]], "relaxed_in": "r²SCAN", "before_relaxation": {"source": "a calculated one from the Alexandria database", "space_group": "P4/mmm", "cell": {"a": 3.616, "c": 10.82}, "sites": [["Sc", "1a", 0, 0, 0], ["Mn", "2g", 0, 0, 0.3377], ["Ni", "1c", 0.5, 0.5, 0], ["Ni", "2e", 0, 0.5, 0.5], ["Ni", "2h", 0.5, 0.5, 0.3375], ["Ni", "4i", 0, 0.5, 0.1773]]}}, "values": {"formation_energy_eV_per_atom": -0.238, "energy_above_hull_meV_per_atom": 30, "cohesive_energy_eV_per_atom": 4.6, "band_gap_eV": 0.0, "states_at_fermi_level_per_eV_per_atom": 0.56, "unenhanced_sommerfeld_coefficient_mJ_per_K2_per_mol_of_atoms": 1.33, "density_g_per_cm3": 8.16, "volume_Å3_per_atom": 11.59, "magnetic_order": "ferromagnetic", "kind_of_order_is_decided_in_this_method": true, "net_moment_μB_per_formula_unit": 11.49, "dimensions_of_bonding": 3, "is_polar": false, "nearest_neighbours_Å": {"Ni–Ni": 2.49, "Mn–Ni": 2.5, "Sc–Ni": 2.54}, "neighbours": {"Sc": "12 Ni (4 at 2.54 and 8 at 2.61 Å) [cuboctahedron]", "Mn": "12 Ni (4 at 2.50, 4 at 2.51 and 4 at 2.54 Å) [cuboctahedron]", "Ni1": "4 Sc at 2.54 Å and 8 Ni at 2.61 Å [cuboctahedron]", "Ni2": "4 Mn at 2.50 Å and 8 Ni (4 at 2.51 and 4 at 2.54 Å) [cuboctahedron]", "Ni3": "8 Ni (4 at 2.49 and 4 at 2.51 Å) and 4 Mn at 2.54 Å [cuboctahedron]", "Ni4": "8 Ni (2 at 2.49, 4 at 2.54 and 2 at 2.61 Å), 2 Mn at 2.51 Å and 2 Sc at 2.61 Å [cuboctahedron]"}, "shortest_distances_of_other_pairs_Å": {"Mn–Mn": 3.47, "Sc–Sc": 3.6, "Sc–Mn": 3.64}, "lowest_mixture_of_other_formulas": [{"formula": "MnNi3", "space_group": "Pm-3m", "share_of_atoms": 0.667, "formation_energy_eV_per_atom": -0.203, "structure_is_from": "the Materials Project"}, {"formula": "ScNi3", "space_group": "R-3m", "share_of_atoms": 0.333, "formation_energy_eV_per_atom": -0.401, "structure_is_by_analogy": true}], "energy_above_that_mixture_meV_per_atom": 30}, "notes_on_the_results": {"notes": ["The relaxed crystal is itself among the listed phases, one from Alexandria."]}, "run_times": {"relaxation_and_ground_state": ["The learned potential PET-OMat, first guess at the structure, which DFT may not use (12 atoms): 24 s on 4 vCPUs (AMD EPYC).", "r²SCAN single point, 6 runs (12 atoms, spin-polarised): from 17 s (100 k-points) to 29 s (324 k-points, light settings) on 4 vCPUs (AMD EPYC), summing to 2.3 min.", "r²SCAN single point, 14 runs (spin-polarised): from 13 s (12 atoms, 588 k-points) to 77 s (48 atoms, 96 k-points, light settings) on 16 vCPUs (AMD EPYC), summing to 7.1 min.", "r²SCAN relaxation, 2 runs (spin-polarised, 5 steps): 15 s (12 atoms, 288 k-points) and 31 s (24 atoms, 144 k-points) on 16 vCPUs (AMD EPYC).", "r²SCAN single point with band energies (12 atoms, 784 k-points, bands at 170 k-points, spin-polarised): 29 s on 16 vCPUs (AMD EPYC).", "Together these used 2.4 vCPU-hours."]}}